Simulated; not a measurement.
{"formula": "C16H14N4NiO6S4", "space_group": "P-1", "property": "relaxed structure and formation energy", "method": {"name": "r²SCAN+rVV10", "program": "dft", "known_error": "On molecular and organic crystals with hydrogen in our tests, none with a Hubbard U, it put 14 formation energies 0.1 eV per atom below their measured enthalpies, and made volumes 5% too small, on average. Its competing phases and elements may have used any of our builds. Put on one zero, their energies agreed within 0.13 meV per atom in nine of ten, but about one magnetic run in fifty ended in another state."}, "notes": ["The hull is built from a list of measured and predicted phases of these elements, in the same method. Most of those were relaxed by a learned potential and then loosely by DFT, which in a few left the potential's cell as it was.", "In our tests the cohesive energies of 22 transition metals missed by 0.4 eV per atom on average, and a compound carries its elements' errors in proportion.", "The formation energy leaves out zero-point energy, which matters with so much hydrogen, and in our tests those of compounds rich in N–H bonds lay 0.06 to 0.19 eV per atom below their measured enthalpies.", "The cohesive energy is relative to free atoms, and not to free molecules.", "An organic compound can lie far above the hull and still keep, since its bonds change only over high barriers.", "The groups are judged by their atoms' distances, and leave out bonds to metals.", "A label such as C1 counts that element's sites, in the structure's order.", "Our list of phases has no other structure of this formula, so none was compared."], "caution": "Some of these results are doubtful; see the notes after them.", "values": {"formation_energy_eV_per_atom": -0.217, "energy_above_hull_meV_per_atom": 299, "cohesive_energy_eV_per_atom": 4.87, "band_gap_eV": 1.33, "gap_is_direct": false, "least_direct_gap_eV": 1.45, "density_g_per_cm3": 1.85, "volume_Å3_per_atom": 10.87, "magnetic_order": "none", "covalent_groups_of_non_metals_per_formula_unit": {"C2O2S2": 2, "C6H7N2O": 2}, "dimensions_of_bonding": 0, "is_polar": false, "nearest_neighbours_Å": {"O–H": 0.99, "N–H": 1.04, "C–H": 1.08, "C–O": 1.23, "C–N": 1.28, "C–C": 1.37, "C–S": 1.72, "Ni–S": 2.16}, "neighbours": {"Ni": "4 S (2 at 2.16 and 2 at 2.17 Å) [NiS₄ square]", "C1 and C2": "1 O at 1.23 Å, 1 C at 1.53 Å (O–C–C 118 to 119°) and 1 S at 1.72 Å", "C3, C5 and C8": "1 H at 1.08 to 1.09 Å, 1 N at 1.28 to 1.34 Å and 1 C at 1.37 to 1.45 Å (N–C–C 117 to 120°)", "C4 and C7": "1 H at 1.08 Å and 2 C at 1.37 to 1.40 Å (C–C–C 119 to 120°)", "C6": "3 C (2 at 1.40 and 1 at 1.45 Å)", "O1 and O2": "1 C at 1.23 Å", "O3": "1 H at 0.99 Å and 1 N at 1.36 Å", "N1": "1 H at 1.04 Å and 2 C at 1.34 Å (C–N–C 122°)", "N2": "1 C at 1.28 Å and 1 O at 1.36 Å (C–N–O 113°)", "H1, H3, H4, H5 and H6": "1 C at 1.08 to 1.09 Å", "H2": "1 N at 1.04 Å, facing 1 O at 1.80 Å (N–H···O 152°)", "H7": "1 O at 0.99 Å, facing 1 O at 1.68 Å (O–H···O 168°)", "S1 and S2": "1 C at 1.72 Å and 1 Ni at 2.16 to 2.17 Å (C–S–Ni 107°)"}, "lowest_mixture_of_other_formulas": [{"formula": "(NH4)2SO4", "space_group": "Pna2_1", "share_of_atoms": 0.429, "formation_energy_eV_per_atom": -0.92, "structure_is_from": "the Materials Project"}, {"formula": "C", "share_of_atoms": 0.346}, {"formula": "NH4CH2O2N", "space_group": "Ibam", "share_of_atoms": 0.105, "formation_energy_eV_per_atom": -0.731, "structure_is_from": "the Materials Project"}, {"formula": "NiS2", "space_group": "Pa-3", "share_of_atoms": 0.067, "formation_energy_eV_per_atom": -0.46, "structure_is_from": "the Materials Project"}, {"formula": "(NH4)2S5", "space_group": "P2_1/c", "share_of_atoms": 0.048, "formation_energy_eV_per_atom": -0.3, "structure_is_from": "the Materials Project"}, {"formula": "N2", "space_group": "P4_2/mnm", "share_of_atoms": 0.006, "formation_energy_eV_per_atom": -0.047, "structure_is_from": "the Materials Project"}], "energy_above_that_mixture_meV_per_atom": 299}, "measured": ["Measured at 173 K: a = 7.317 Å, b = 8.613 Å, c = 9.640 Å, α = 63.69°, β = 70.05° and γ = 82.67° (Adams et al., Dalton transactions, 2006; COD 7007377). The relaxed volume is 4.4% smaller. In the measured cell, the relaxed fractional coordinates put every atom but H within 0.09 Å of its measured place, and every H within 0.26 Å. A measured place of H is often rough, above all where it was found with X-rays, which hardly see H and put it too near the atom that it is bonded to.", "Measured: volume 11.37 Å³/atom (173 K, diffraction).", "Measured: volume 10.98 Å³/atom (100 K, diffraction)."], "structure": {"cell": {"a": 7.019, "b": 8.587, "c": 9.444, "alpha": 64.18, "beta": 72.75, "gamma": 82.91}, "sites": [["Ni", "1a", 0, 0, 0], ["C", "2i", 0.0305, 0.5994, 0.1921], ["C", "2i", 0.1753, 0.6403, 0.023], ["C", "2i", 0.2369, 0.0533, 0.4357], ["C", "2i", 0.2748, 0.8814, 0.4696], ["C", "2i", 0.294, 0.1238, 0.1564], ["C", "2i", 0.3231, 0.8282, 0.3423], ["C", "2i", 0.3332, 0.954, 0.1839], ["C", "2i", 0.3625, 0.6479, 0.3739], ["O", "2i", 0.0178, 0.4496, 0.2969], ["O", "2i", 0.2709, 0.5197, -0.0017], ["O", "2i", 0.4827, 0.442, 0.2907], ["N", "2i", 0.2457, 0.1691, 0.2818], ["N", "2i", 0.4476, 0.6138, 0.2501], ["H", "2i", 0.197, 0.1039, 0.5275], ["H", "2i", 0.2009, 0.2949, 0.2612], ["H", "2i", 0.2651, 0.7889, 0.5939], ["H", "2i", 0.2989, 0.2267, 0.037], ["H", "2i", 0.3235, 0.5484, 0.4987], ["H", "2i", 0.3671, 0.9171, 0.0835], ["H", "2i", 0.4339, 0.5575, 0.8151], ["S", "2i", 0.1064, 0.2312, 0.7785], ["S", "2i", 0.1934, 0.8512, 0.8799]], "relaxed_in": "r²SCAN+rVV10", "before_relaxation": {"source": "a measured one from the Crystallography Open Database", "space_group": "P-1", "cell": {"a": 7.317, "b": 8.613, "c": 9.64, "alpha": 63.69, "beta": 70.05, "gamma": 82.67}, "sites": [["Ni", "1a", 0, 0, 0], ["C", "2i", 0.0316, 0.6004, 0.1972], ["C", "2i", 0.1786, 0.6429, 0.0261], ["C", "2i", 0.2414, 0.0578, 0.4347], ["C", "2i", 0.2809, 0.8874, 0.4672], ["C", "2i", 0.2831, 0.127, 0.1618], ["C", "2i", 0.3222, 0.8344, 0.3427], ["C", "2i", 0.3243, 0.9576, 0.1881], ["C", "2i", 0.3649, 0.6525, 0.3741], ["O", "2i", 0.0194, 0.4522, 0.3021], ["O", "2i", 0.2729, 0.5226, 0.0035], ["O", "2i", 0.4815, 0.4452, 0.2941], ["N", "2i", 0.2426, 0.1721, 0.2842], ["N", "2i", 0.4459, 0.6208, 0.2494], ["H", "2i", 0.2131, 0.095, 0.5188], ["H", "2i", 0.2158, 0.2807, 0.2659], ["H", "2i", 0.2801, 0.8062, 0.5736], ["H", "2i", 0.2834, 0.2114, 0.0565], ["H", "2i", 0.3338, 0.5628, 0.4821], ["H", "2i", 0.3541, 0.9249, 0.1009], ["H", "2i", 0.456, 0.552, 0.791], ["S", "2i", 0.1077, 0.2327, 0.7734], ["S", "2i", 0.2012, 0.8536, 0.88]]}}, "notes_on_the_results": {"notes": ["DFT reaches this structure both by itself and after a learned potential has taken the relaxation's first steps. No distortion of lower symmetry was looked for, except any that an order of spins or orbitals brings, so the crystal may be unstable against one.", "The strongest bonds, judged by their lengths, form separate C₆H₇ON₂ and NiC₄O₄S₄ groups, and the shortest contact between those is O–H at 1.68 Å. Between atoms other than H it is O–O at 2.67 Å.", "The formation energy is relative to ferromagnetic fcc Ni, graphite, O₂ molecules, N₂ molecules, H₂ molecules and orthorhombic S₈.", "No moments survive from a start with parallel spins.", "Other spin states of Ni were relaxed from the one that is given, of a net 0 μB per Ni, with any net moment held. They kept its symmetry, so another distortion could lower them. The state of 2 μB lies 1064 meV per Ni higher, and has no gap, so it may well need such a distortion.", "The band gap is indirect, from the zone-boundary point k = (0, 0.5, 0.5) to the zone-boundary point k = (0.5, 0, 0.5). The least direct gap lies at the zone-boundary point k = (0.5, 0, 0.5). Here k is in the reciprocal axes of the conventional cell.", "In our tests on crystals of molecules, so narrow a gap in r²SCAN+rVV10 was typically 40 to 50% narrower than HSE06's."]}, "run_times": {"relaxation_and_ground_state": ["The learned potential PET-OMat, first guess at the structure, which DFT may not use (45 atoms): 17 s on 4 vCPUs (Intel Xeon).", "r²SCAN+rVV10 single point, 3 runs (45 atoms, spin-polarised): from 12 s (36 k-points) to 45 s (96 k-points) on 16 vCPUs (AMD EPYC), summing to 70 s.", "r²SCAN+rVV10 relaxation, 8 runs (45 atoms): from 14 s (36 k-points, 2 steps) to 2.7 min (36 k-points, spin-polarised, 19 steps) on 16 vCPUs (AMD EPYC), summing to 7.0 min.", "r²SCAN+rVV10 single point with band energies, 3 runs (45 atoms, 36 k-points): from 11 s (bands at 15 k-points) to 23 s (bands at 89 k-points) on 16 vCPUs (AMD EPYC), summing to 51 s.", "Together these used 2.4 vCPU-hours."]}}